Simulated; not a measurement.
{"formula": "CuO", "space_group": "P4_2/mmc", "property": "dielectric response", "method": {"name": "r²SCAN finite displacements for the vibrations and the Born charges, by forces and Berry phases, and PBEsol+U (U = 7 eV on Cu) perturbation theory for the electronic permittivity, at 0 K, in its magnetic order and averaged over that order's domains", "program": "dft", "known_error": "In our tests on magnetic insulators, nearly all with a U, PBEsol's electronic permittivity on its own structures was typically 17% above the measured one (17 crystals, whose mean errors ran from 5 to 40%), and in CrN, where it stood in as it does here, both permittivities were about 35% above those of one measured film."}, "notes": ["The indices and the reflectance, at normal incidence, hold well below the gap and above the vibrations, and the polarisability is by Clausius and Mossotti's relation. A single permittivity is a mean over directions, and the single index and the reflectance follow from the mean electronic permittivity. The principal indices are listed lowest first, and the birefringence is their spread.", "Tensors have x along a and y in the plane of a and b, and a Born tensor is that of the atom at its site's listed position, with a row for each direction of the field.", "The listed frequencies are harmonic, at Γ and transverse, with each degenerate set given once. Stability away from Γ wasn't calculated.", "The remaining notes are on the crystal's structure and ground state.", "r²SCAN binds monovalent Cu in oxides too weakly against divalent Cu and the metal, by about 0.1 eV for each Cu atom in our test against measurement. So it makes Cu₂O unstable against CuO and Cu, though the real one is stable.", "r²SCAN can choose the wrong magnetic order, or give one to a crystal that really has none."], "caution": "Some of these results are doubtful; see the notes after them.", "structure": {"cell": {"a": 2.894, "c": 5.141}, "sites": [["Cu", "2c", 0, 0.5, 0], ["O", "2e", 0, 0, 0.25]], "relaxed_in": "r²SCAN", "starting_structure": "a calculated one from the Alexandria database"}, "values": {"static_permittivity": 10.8, "electronic_permittivity": 8.49, "ionic_permittivity": 2.3, "refractive_index": 2.91, "principal_refractive_indices": [2.735, 2.735, 3.24], "birefringence": 0.505, "reflectance_below_the_gap": 0.239, "electronic_polarisability_Å3_per_formula_unit": 3.67, "static_permittivity_tensor": [[9.59, 0, 0], [0, 9.59, 0], [0, 0, 13.2]], "electronic_permittivity_tensor": [[7.48, 0, 0], [0, 7.48, 0], [0, 0, 10.5]], "born_charges_e": [{"site": "Cu", "mean": 1.8, "tensor": [[0.66, 0, 0], [0, 2.67, 0], [0, 0, 2.06]]}, {"site": "O", "mean": -1.8, "tensor": [[-1.67, 0, 0], [0, -1.67, 0], [0, 0, -2.06]]}], "infrared_active_frequencies_cm-1": [177, 503, 533], "permittivity_that_each_adds": [0.0, 1.4, 0.89], "other_optical_frequencies_cm-1": [314, 317, 616], "highest_polar_longitudinal_frequency_cm-1": 597}, "measured": ["Measured on CuO (C2/c): electronic permittivity 6.45 (polycrystal, ellipsometry).", "Measured on CuO (monoclinic (tenorite), C2/c): highest zone-centre phonon 625 cm⁻¹ (powder, 300 K, Raman spectroscopy).", "Measured on CuO (monoclinic tenorite, C2/c): highest zone-centre phonon 633.5 cm⁻¹ (powder, in situ Raman).", "Measured on CuO (C2/c): refractive index 2.63 (at 589 nm, 298 K).", "Measured on CuO (tenorite, C2/c): refractive index 2.63 (at 589 nm).", "Measured on CuO (tenorite, C2/c): size of the birefringence 0.54 (single crystal).", "Measured on CuO (C2/c): static permittivity 18.1 (298 K, at 2 MHz).", "Measured on CuO (monoclinic, C2/c): static permittivity 18.1."], "ground_state": {"method": "r²SCAN", "program": "dft", "energy_above_hull_meV_per_atom": 9, "magnetic_order": "antiferromagnetic"}, "notes_on_the_results": {"notes": ["Perturbation theory here doesn't take r²SCAN with spin, so the electronic permittivity is PBEsol+U's, on the same structure. HSE06 gave no electronic permittivity. One of its runs stopped before its end. So PBEsol stood in for HSE06, with a U of 7 eV on Cu. In our tests PBEsol+U's value was 8 to 34% above HSE06's in seven magnets, and 81% in one with a narrow gap, so it doesn't compare well with another crystal's in HSE06.", "Of the 2.30 that the ions add to the mean permittivity, 1.40 comes from the vibration at 503 cm⁻¹ (kinetic energy 75% O and 25% Cu) and 0.89 from that at 533 cm⁻¹ (80% O and 20% Cu). The polar vibrations' mean frequency, weighted by what each adds and taken over inverse squares, is 514 cm⁻¹.", "The lowest optical vibration's kinetic energy is 95% Cu, and the highest one's 100% O.", "With so narrow a gap the electronic permittivity can be far off.", "Whether it has a gap depends on its magnetic state, since it is a metal in at least one other that was tried.", "The structure's symmetry forbids piezoelectricity.", "For comparison, the crystal was relaxed again and calculated wholly in PBEsol, with a U of 7 eV on Cu. Its volume there is 1.0% larger. Its gap on the k-mesh is then 0.75 eV. That gives a mean electronic permittivity of 8.52 and a static one of 10.7, with the lowest vibration at 165 cm⁻¹. That relaxation, and any run in PBEsol with phonons or Berry phases, count in this record's times, but not in its values.", "The remaining notes are on the crystal's structure and ground state.", "The crystal's relaxation began in space group Cccm with 4 atoms in the primitive cell, and ended within 0.03 Å of the higher symmetry of space group P4_2/mmc.", "The crystal lies 9 meV per atom above another structure of this formula, one from the Materials Project in space group C2/c. That structure was calculated in its measured magnetic order, which our search of orders doesn't reach.", "Without a U, the gap in r²SCAN of a compound with moments on an open d shell can be several times too narrow."]}, "run_times": {"this_property": ["r²SCAN finite-difference Γ-point phonons with their ground state (8 atoms, 243 k-points, spin-polarised): 5.5 min on 16 vCPUs (AMD EPYC).", "r²SCAN single point with Berry-phase polarisation (8 atoms, 9×9×9 k-mesh, spin-polarised): 95 s on 4 vCPUs (AMD EPYC).", "r²SCAN single point with Berry-phase polarisation, 7 runs (8 atoms, 9×9×9 k-mesh, spin-polarised): 1.7 to 2.5 min each on 16 vCPUs (AMD EPYC), summing to 14 min.", "HSE06 single point (8 atoms, 120 k-points, spin-polarised): 19 s on 16 vCPUs (AMD EPYC).", "HSE06 DFPT permittivity and Born charges with their ground state, unfinished (8 atoms, 120 k-points, spin-polarised): 5.0 h on 16 vCPUs (AMD EPYC).", "PBEsol+U single point, 8 runs (8 atoms, spin-polarised): from 5 s (64 k-points, light settings) to 23 s (512 k-points) on 4 vCPUs (AMD EPYC), summing to 89 s.", "PBEsol+U search for the lowest filling of the orbitals, 3 runs (8 atoms, 32 k-points, spin-polarised, light settings): 4 to 6 s each on 4 vCPUs (AMD EPYC), summing to 14 s.", "PBEsol+U single point with band energies, 2 runs (8 atoms, 480 k-points, bands at 211 k-points, spin-polarised): 14 s each on 16 vCPUs (AMD EPYC).", "PBEsol+U single point with band energies, 2 runs (8 atoms, 480 k-points, bands at 30 k-points, spin-polarised): 20 to 21 s each on 4 vCPUs (AMD EPYC).", "PBEsol+U DFPT permittivity and Born charges with their ground state (8 atoms, 243 k-points, 400-point k-mesh for the field's response in a reduced basis, 864-point k-mesh for the sum of the electric susceptibility, spin-polarised): 2.9 min on 16 vCPUs (AMD EPYC).", "PBEsol+U relaxation (8 atoms, 200 k-points, spin-polarised, 6 steps): 21 s on 4 vCPUs (AMD EPYC).", "PBEsol+U relaxation (8 atoms, 480 k-points, spin-polarised, 2 steps): 10 s on 16 vCPUs (AMD EPYC).", "PBEsol+U DFPT Γ-point phonons, permittivity and Born charges with their ground state (8 atoms, 243 k-points, 400-point k-mesh for the field's response in a reduced basis, 864-point k-mesh for the sum of the electric susceptibility, spin-polarised): 5.3 min on 16 vCPUs (AMD EPYC).", "Together these used 88 vCPU-hours."]}}